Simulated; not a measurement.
{"formula": "MgNiMnF6", "space_group": "P-31c", "property": "electric field gradients and quadrupole couplings", "method": {"name": "r²SCAN+U (U = 2.4 eV on Ni and 1.7 eV on Mn)", "program": "our DFT code", "known_error": "In our tests on 74 crystals, none a known magnet or with a U, 83 quadrupole couplings lay typically 10% from the measured ones, but small ones can be far off, and in four salts with nearly degenerate d orbitals Fe's Mössbauer splittings were mostly 1.6 to 3 times too large."}, "notes": ["The gradients are for atoms at rest. Vzz is the tensor's principal value of largest size. A coupling is the size of eQVzz/h, for the isotope's tabulated quadrupole moment Q (Stone, IAEA, INDC(NDS)-0833, 2021).", "The gradient at Ni is less sure than the known error says. In our repeats of gradients over 0.3 × 10²¹ V/m² that passed our other checks, our DFT code's and VASP's sizes differed by over a quarter at 17 of 48 sites of Ni and 12 of 44 of Ir, against 4% of all others.", "The gradients are those of the magnetic state, whose order, uneven filling of the orbitals or slight distortion can give a site a gradient or an asymmetry that the structure's symmetry forbids. Where it makes a site's atoms differ, the largest is given. An NQR line leaves out the hyperfine field of that order, which would split it.", "The remaining notes are on the crystal's structure and ground state.", "In our tests on five chlorides and bromides, the gap in r²SCAN with a U was up to 1.5 eV too narrow. We have tested no fluoride, whose gap may be several eV too narrow.", "r²SCAN+U can choose the wrong magnetic order, or give one to a crystal that really has none."], "caution": "Some of these results are doubtful; see the notes after them.", "structure": {"cell": {"a": 5.13, "c": 9.163}, "sites": [["Mg", "2c", "1/3", "2/3", 0.25], ["Ni", "2d", "2/3", "1/3", 0.25], ["Mn", "2b", 0, 0, 0], ["F", "12i", 0.0037, 0.3458, 0.1333]], "relaxed_in": "r²SCAN+U (U = 2.4 eV on Ni and 1.7 eV on Mn)", "starting_structure": "a calculated one from the Alexandria database"}, "values": {"sites": {"Mg": {"Vzz_1e21_V_per_m2": 0.41, "asymmetry": 0.0, "isotope": "25Mg", "quadrupole_coupling_size_MHz": 1.97, "highest_NQR_line_MHz": 0.59}, "Ni": {"Vzz_1e21_V_per_m2": 0.087, "asymmetry": 0.0, "isotope": "61Ni", "quadrupole_coupling_size_MHz": 0.339, "highest_NQR_line_MHz": 0.17}, "Mn": {"Vzz_1e21_V_per_m2": 0.101, "asymmetry": 0.0, "Vzz_axis": "along c", "isotope": "55Mn", "quadrupole_coupling_size_MHz": 0.808, "highest_NQR_line_MHz": 0.243}, "F": {"Vzz_1e21_V_per_m2": -6.74, "asymmetry": 0.81}}}, "ground_state": {"method": "r²SCAN+U", "program": "our DFT code", "energy_above_hull_meV_per_atom": 15, "magnetic_order": "ferrimagnetic"}, "notes_on_the_results": {"notes": ["By Löwdin's projections, Mn's d orbitals hold 5.17 electrons, and dxy + dx²−y² − (dxz + dyz)/2 − dz² is 0.00, with z along the axis of Vzz. These counts move charge from anions to cations, so they compare only between sites with like neighbours, and to about 0.03 electron. A positive imbalance makes Vzz more positive, but uneven p orbitals, which aren't counted, often outweigh it.", "Where the asymmetry is near 1, Vzz's sign and axis say little."]}, "run_times": {"this_property": ["Our DFT code, r²SCAN+U single point with electric field gradients (18 atoms, 256 k-points, spin-polarised): 25 s on 16 vCPUs (AMD EPYC).", "Our DFT code, r²SCAN+U single point (18 atoms, 256 k-points, spin-polarised): 28 s on 16 vCPUs (AMD EPYC).", "Together these used 14 vCPU-minutes."]}}